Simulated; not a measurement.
{"formula": "SrAgCoF6", "space_group": "P4_2nm", "property": "band gap", "method": {"name": "HSE06, without phonons or spin–orbit coupling", "program": "dft", "known_error": "In our tests on 44 magnetic insulators of 3d metals, HSE06 missed the measured gap, mostly an edge of absorption, by 0.7 eV on average, and was usually too wide."}, "notes": ["Whether the gap is direct is judged in the zone of the magnetic cell, which is twice as large as the crystal's primitive cell and folds its bands.", "The remaining notes are on the crystal's structure and ground state.", "r²SCAN+U can choose the wrong magnetic order, or give one to a crystal that really has none."], "structure": {"cell": {"a": 5.167, "c": 10.469}, "sites": [["Ag", "2a", 0, 0, 0], ["Sr", "2a", 0, 0, 0.329], ["Co", "2a", 0, 0, 0.6636], ["F", "4c", 0.1792, 0.1792, 0.8017], ["F", "4c", 0.1804, 0.1804, 0.5251], ["F", "4c", 0.2435, 0.2435, 0.1664]], "relaxed_in": "r²SCAN+U (U = 2.3 eV on Co)", "starting_structure": "a calculated one from the Alexandria database"}, "values": {"band_gap_eV": 2.42, "gap_type": "direct", "least_direct_gap_eV": 2.42, "sizes_of_the_largest_moments_within_atomic_spheres_μB": {"Co": 3.19, "F": 0.13}}, "ground_state": {"method": "r²SCAN+U", "program": "dft", "energy_above_hull_meV_per_atom": 59, "band_gap_eV": 0.92, "magnetic_order": "antiferromagnetic"}, "run_times": {"this_property": ["HSE06 single point with band energies (36 atoms, 16 k-points, bands at 2 k-points, spin-polarised): 2.0 min on 32 vCPUs (Intel Xeon)."]}}